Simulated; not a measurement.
{"formula": "CsCr5S8", "space_group": "C2/m", "property": "phonon spectrum", "method": {"name": "harmonic phonons by finite displacements in r²SCAN", "program": "The DFT code for the forces and phonopy 4.13 for the interpolation, with our own scripts for the force constants and sums", "known_error": "In our tests of r²SCAN on magnetic insulators, mostly with a U, the highest optical frequency at Γ, without any longitudinal shift, was typically 1% from the measured one and at worst 35% (17 crystals), and the entropy, which lacks the spins' part, up to 22% too low (4)."}, "notes": ["The force constants are from frozen waves at 6 distinct wavevectors, on a superlattice that is at least 7 Å across.", "The LO–TO splitting is from Born charges and ε∞ found by perturbation theory with PBEsol+U, on the crystal as relaxed in PBEsol+U, with a U of 2.8 eV on Cr, so the longitudinal modes and the highest frequency are less sure than the rest.", "The optical frequencies at Γ are without the shift of the longitudinal modes.", "On a superlattice under 10 Å across the displacements may be off by 5% or more, since it has few of the long waves on which they rest.", "The sums over the modes are given whether or not the crystal survives to each temperature, and leave out anharmonicity, thermal expansion and the spins' part.", "An instability between the calculated wavevectors could be missed, as could a weak one to a uniform strain.", "The Debye temperature is that of a Debye spectrum with the same mean frequency, and can lie far from the usual one, which rests on the sound waves.", "The dispersion's lines are in the reciprocal axes of the conventional cell, and run from Γ up to the wave that doubles the primitive cell. A point with * is interpolated, which is least sure for the lowest branches, and can make a real mode imaginary. At ζ = 0 the longitudinal modes have their shift for that direction. On a superlattice under 10 Å across, a low mode with * can be off by half or more, as one was in our test of HfVGe.", "Wavevectors q are in the reciprocal axes of the conventional cell.", "The remaining notes are on the crystal's structure and ground state.", "r²SCAN can choose the wrong magnetic order, or give one to a crystal that really has none."], "caution": "The crystal's structure or ground state is in some doubt; see the notes after the results.", "values": {"has_imaginary_modes": false, "highest_frequency_cm-1": 379, "optical_frequencies_at_gamma_cm-1": [56, 60, 75, 102, 105, 127, 127, 146, 156, 156, 157, 177, 178, 220, 228, 250, 253, 255, 259, 271, 279, 293, 296, 301, 302, 305, 306, 307, 309, 318, 321, 329, 331, 331, 337, 354, 358, 367, 369], "highest_longitudinal_frequency_at_gamma_cm-1": 375, "frequencies_at_zone_boundary_cm-1": {"q = (0, 0, 1/2)": [40, 48, 49, 56, 62, 81, 93, 104, 109, 132, 134, 147, 154, 162, 181, 183, 215, 236, 244, 251, 251, 270, 275, 278, 293, 297, 300, 304, 305, 309, 309, 310, 312, 330, 331, 337, 340, 342, 355, 355, 367, 379], "q = (1/2, 1/2, 1/2)": [41, 55, 124, 142, 151, 153, 159, 160, 167, 171, 175, 180, 183, 201, 209, 224, 231, 233, 242, 249, 254, 272, 273, 285, 293, 296, 298, 300, 302, 305, 306, 312, 317, 319, 321, 325, 327, 330, 332, 334, 338, 341], "q = (1/2, 1/2, 0)": [41, 56, 125, 143, 151, 152, 158, 161, 167, 170, 172, 182, 184, 204, 213, 224, 227, 232, 241, 250, 251, 273, 274, 285, 291, 297, 297, 297, 301, 308, 309, 310, 316, 316, 318, 323, 324, 329, 333, 339, 341, 343], "q = (1, 0, 0)": [47, 53, 54, 61, 65, 81, 97, 99, 112, 123, 136, 146, 156, 167, 167, 174, 220, 239, 247, 249, 253, 267, 270, 273, 293, 294, 302, 306, 306, 309, 309, 319, 319, 329, 329, 334, 336, 343, 351, 351, 378, 378], "q = (1, 0, 1/2)": [48, 52, 56, 60, 60, 96, 97, 99, 104, 112, 117, 155, 162, 166, 178, 182, 222, 228, 248, 252, 258, 258, 272, 273, 292, 295, 299, 305, 306, 309, 311, 312, 326, 327, 328, 330, 346, 349, 352, 353, 364, 367]}, "dispersion_cm-1": {"(ζ, 0, 0)": {"ζ = 0": [0, 0, 0, 56, 61, 75, 104, 105, 127, 127, 146, 156, 156, 157, 177, 178, 219, 228, 250, 253, 256, 259, 271, 279, 293, 296, 301, 302, 305, 307, 307, 309, 318, 321, 329, 331, 335, 353, 354, 365, 367, 372], "ζ = 1/2*": [29, 32, 48, 57, 66, 75, 97, 98, 124, 127, 144, 151, 156, 162, 169, 176, 220, 233, 249, 252, 253, 263, 270, 277, 291, 297, 302, 304, 306, 307, 309, 311, 318, 325, 329, 331, 335, 350, 352, 356, 373, 377], "ζ = 1": [47, 53, 54, 61, 65, 81, 97, 99, 112, 123, 136, 146, 156, 167, 167, 174, 220, 239, 247, 249, 253, 267, 270, 273, 293, 294, 302, 306, 306, 309, 309, 319, 319, 329, 329, 334, 336, 343, 351, 351, 378, 378]}, "(0, ζ, 0)": {"ζ = 0": [0, 0, 0, 56, 60, 75, 102, 105, 127, 127, 146, 156, 156, 157, 177, 178, 219, 228, 253, 255, 259, 259, 271, 279, 293, 296, 301, 302, 306, 307, 307, 317, 318, 321, 331, 331, 337, 351, 354, 357, 367, 369], "ζ = 1/2*": [41, 55, 125, 143, 152, 152, 157, 161, 167, 168, 173, 181, 186, 204, 212, 224, 229, 231, 242, 249, 252, 269, 281, 282, 292, 295, 295, 299, 301, 307, 310, 311, 316, 318, 319, 320, 324, 328, 334, 339, 341, 342], "ζ = 1": [47, 53, 54, 61, 65, 81, 97, 99, 112, 123, 136, 146, 156, 167, 167, 174, 220, 239, 247, 249, 253, 267, 270, 273, 293, 294, 302, 306, 306, 309, 309, 319, 319, 329, 329, 334, 336, 343, 351, 351, 378, 378]}, "(0, 0, ζ)": {"ζ = 0": [0, 0, 0, 56, 60, 77, 102, 105, 127, 127, 146, 156, 157, 160, 177, 178, 220, 228, 250, 253, 259, 260, 271, 279, 293, 296, 301, 302, 305, 307, 307, 309, 321, 323, 329, 331, 337, 344, 354, 358, 367, 374], "ζ = 1/4*": [25, 31, 50, 55, 57, 72, 94, 104, 125, 131, 139, 151, 154, 160, 179, 182, 216, 233, 249, 250, 252, 270, 270, 279, 293, 296, 301, 302, 305, 308, 308, 310, 316, 328, 330, 333, 340, 345, 353, 355, 367, 377], "ζ = 1/2": [40, 48, 49, 56, 62, 81, 93, 104, 109, 132, 134, 147, 154, 162, 181, 183, 215, 236, 244, 251, 251, 270, 275, 278, 293, 297, 300, 304, 305, 309, 309, 310, 312, 330, 331, 337, 340, 342, 355, 355, 367, 379]}}, "density_of_states": {"bin_width_cm-1": 20, "percent_of_modes": [0, 0, 5, 2, 2, 4, 4, 7, 7, 4, 4, 5, 6, 6, 7, 15, 14, 7, 2]}, "mean_frequency_cm-1": 237, "mean_frequency_by_element_cm-1": {"Cs": 68, "Cr": 228, "S": 264}, "debye_temperature_of_the_mean_frequency_K": 455, "widest_gap_cm-1": 0, "zero_point_energy_meV_per_atom": 44.1, "vibrational_free_energy_meV_per_atom": {"50 K": 44, "100 K": 42, "200 K": 29, "298 K": 7, "600 K": -102, "1000 K": -305}, "vibrational_entropy_J_per_K_mol_atoms": {"50 K": 1.9, "100 K": 6.8, "200 K": 17.5, "298 K": 25.8, "600 K": 42.1, "1000 K": 54.6}, "isochoric_heat_capacity_J_per_K_mol_atoms": {"50 K": 3.8, "100 K": 11.0, "200 K": 19.3, "298 K": 22.1, "600 K": 24.2, "1000 K": 24.7}, "isochoric_specific_heat_at_298_K_J_per_g_K": 0.477, "mean_on_site_force_constant_N_per_m": {"Cs": 42, "Cr": 181, "S": 142}, "rms_displacement_along_one_axis_at_298_K_Å": {"Cs": 0.129, "Cr": 0.075, "S": 0.079}, "rms_displacement_along_one_axis_at_0_K_Å": {"Cs": 0.046, "Cr": 0.042, "S": 0.048}, "rms_displacement_by_axis_at_298_K_Å": {"Cs": {"a": 0.155, "b": 0.096, "c": 0.136}, "Cr": {"a": 0.077, "b": 0.071, "c": 0.079}, "S": {"a": 0.08, "b": 0.076, "c": 0.082}}}, "structure": {"cell": {"a": 18.07, "b": 3.516, "c": 8.819, "beta": 105.23}, "sites": [["Cs", "2a", 0, 0, 0], ["Cr", "2d", 0, 0.5, 0.5], ["Cr", "4i", 0.1617, 0, 0.4847], ["Cr", "4i", 0.2055, 0, 0.833], ["S", "4i", 0.0762, 0, 0.6494], ["S", "4i", 0.2597, 0, 0.3403], ["S", "4i", 0.3269, 0, 0.0164], ["S", "4i", 0.4106, 0, 0.6599]], "relaxed_in": "r²SCAN", "starting_structure": "a measured one from the Crystallography Open Database"}, "ground_state": {"method": "r²SCAN", "program": "dft", "energy_above_hull_meV_per_atom": 0, "magnetic_order": "antiferromagnetic"}, "notes_on_the_results": {"notes": ["The zone's boundary is listed only where a wave doubles the cell. The softest mode there has 51% of its kinetic energy on S and 49% on Cr, and moves the atoms mostly along a.", "The spectrum has no gap wider than 6 cm⁻¹.", "The forces are those of its calculated antiferromagnetic order at 0 K.", "The remaining notes are on the crystal's structure and ground state.", "Learned potentials relaxed some other structures of this formula and put them higher, and DFT didn't calculate them, so one may still be lower.", "Without a U, the gap in r²SCAN of a compound with moments on an open d shell can be several times too narrow."]}, "run_times": {"this_property": ["r²SCAN single point, 122 runs (spin-polarised): from 39 s to 98 s (both of those: 56 atoms, 28 k-points) on 16 vCPUs (AMD EPYC), summing to 2.4 h.", "PBEsol+U single point, 2 runs (28 atoms, spin-polarised): 13 s (40 k-points) and 18 s (96 k-points) on 16 vCPUs (AMD EPYC).", "PBEsol+U relaxation (28 atoms, 40 k-points, spin-polarised, 5 steps): 23 s on 16 vCPUs (AMD EPYC).", "PBEsol+U single point with band energies, 3 runs (28 atoms, 96 k-points, spin-polarised): from 26 s (bands at 15 k-points) to 36 s (bands at 27 k-points) on 16 vCPUs (AMD EPYC), summing to 97 s.", "PBEsol+U DFPT permittivity and Born charges with their ground state (28 atoms, 54 k-points, 144-point k-mesh for the density and further k-points of its own for the field's response, spin-polarised): 3.6 min on 32 vCPUs (AMD EPYC).", "phonopy, phonon spectrum and thermal properties from given force constants (14 atoms): 15 s on 4 vCPUs (Intel Xeon).", "phonopy, phonon density of states from given force constants (14 atoms): 6 s on 4 vCPUs (Intel Xeon).", "phonopy, phonon dispersion from given force constants (14 atoms): 1 s on 4 vCPUs (Intel Xeon).", "Together these used 41 vCPU-hours."]}}